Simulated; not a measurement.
{"formula": "Ta4AlC3", "space_group": "P6_3/mmc", "property": "the optical frequencies, with the atoms that move in each", "method": {"name": "lattice dynamics at Γ, starting from the crystal as relaxed in B3LYP", "program": "our DFT code", "run_in": "B3LYP", "as_run": ["Our DFT code calculated the vibrations at Γ from displacements in B3LYP, for the relaxed crystal. No second code here has checked a metal's vibrations in a hybrid."], "in_general": "The harmonic frequencies at the zone centre of the primitive cell are calculated in the ground state's own method and magnetic order, for a metal or an insulator. They leave out the longitudinal shift, anharmonicity and the rest of the zone, so they can't show that a crystal is stable. Against 15 or more crystals' measurements, r²SCAN's and HSE06's highest frequency was typically 2 or 3% off, more if soft. Our DFT code gives the force constants, or VASP the forces on displaced atoms, from which our own scripts take them. The scripts impose the crystal's symmetry and the acoustic sum rule, and find the modes.", "caveats": ["Two forms have this group. This is α, of the Ti₄AlN₃ type, and β is calculated apart."]}, "notes": ["Our DFT code calculated the vibrations at Γ from displacements in B3LYP, for the relaxed crystal. No second code here has checked a metal's vibrations in a hybrid."], "values": {"lowest_optical_vibration_at_Γ_in_cm⁻¹": 40, "highest_vibration_at_Γ_without_the_longitudinal_shift_in_cm⁻¹": 682}, "structure": {"cell": {"a": 3.153, "c": 24.219}, "sites": [["Ta", "4e", 0, 0, 0.1575], ["Ta", "4f", "1/3", "2/3", 0.0555], ["Al", "2c", "1/3", "2/3", 0.25], ["C", "2a", 0, 0, 0], ["C", "4f", "1/3", "2/3", 0.6081]], "relaxed_in": "B3LYP", "starting_structure": "a measured one from the Crystallography Open Database"}, "notes_on_the_results": {"notes": ["Optical vibrations at Γ in cm⁻¹, each with the element that has the largest share of its kinetic energy: 40 (×2, 95% Ta), 60 (95% Ta), 65 (×2, 91% Ta), 80 (×2, 97% Ta), 101 (91% Ta), 116 (×2, 93% Ta), 120 (×2, 96% Ta), 122 (×2, 100% Ta), 126 (×2, 100% Ta), 129 (98% Ta), 168 (×2, 90% Al), 170 (×2, 90% Al), 175 (96% Ta), 191 (100% Ta), 215 (97% Ta), 219 (100% Ta), 323 (93% Al), 328 (91% Al), 531 (×2, 97% C), 532 (×2, 97% C), 595 (95% C), 597 (95% C), 631 (×2, 98% C), 632 (×2, 98% C), 635 (×2, 97% C), 637 (98% C), 637 (98% C), 640 (×2, 97% C), 674 (100% C), 682 (100% C).", "Each element's frequency in cm⁻¹, if one of its atoms moved in every primitive cell, all in step, with the other atoms held, as a root mean square over sites and directions: Ta 147, Al 226 and C 607. That leaves out the forces between an atom and its own copies, the nearest 3.2 Å away, so an atom that moved alone could be far faster. The root mean square of all the frequencies at Γ, with the three acoustic ones as zero, is 394 cm⁻¹."]}, "run_times": {"this_calculation": ["Our DFT code, B3LYP finite-difference Γ-point phonons with their ground state (16 atoms, 512 k-points): 47 min on 32 vCPUs (Intel Xeon).", "Our DFT code, r²SCAN single point with band energies (16 atoms, 294 k-points, bands at 116 k-points): 22 s on 16 vCPUs (Intel Xeon).", "Together these used 25 vCPU-hours."]}}